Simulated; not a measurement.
{"formula": "Zr3O", "space_group": "P6_322", "property": "lattice thermal conductivity", "of": {"temperature_K": 300}, "method": {"name": "the phonons' Boltzmann equation with three-phonon, four-phonon and isotope scattering but none by electrons, and wave-like tunnelling between branches, on forces from r²SCAN", "program": "The DFT code, phono3py 4.13 and FourPhonon 1.3, with our own scripts for the force constants", "known_error": "In our test on six metals, against the lattice's part in published calculations that have the electrons' scattering, three came within 15% and three were about 2 to 4 times too high, and four carbides and nitrides that we checked for their high values were 4 to 9 times too high."}, "notes": ["The conductivity is a mean over directions, for the perfect lattice as it is at 0 K, whether or not that survives to this temperature.", "The force constants were fitted to the forces in 108 randomly displaced supercells, without the long-range forces of Born charges, which need a gap.", "In r²SCAN the crystal has no gap, or one of under 0.1 eV. Heat that electrons carry, which is most of a good metal's, is left out, and so is their scattering of phonons. In our test, InAs, InSb and black phosphorus, whose calculated gaps are under 0.1 eV, came within 13% of their measured conductivities. Cu, TiC and θ-TaN came within 15% of the lattice's part in published calculations that have that scattering, but W was 4 times as high. Al was about 2 to 3.5 times as high as published even without it. TiN, HfN, TaC and NbC, which were checked for their high values, were 4 to 9 times as high as published lattice parts.", "The strongest bonds set the cubic forces' share, which says little of a loosely held atom.", "The carriers' medians are weighted by the heat that each mode carries, and that of the free path needn't be the product of the other two. These medians follow whichever modes still carry the heat, so more scattering can raise them.", "Branches are counted from the lowest at each wavevector.", "The phonons' mesh has 1,331 wavevectors, and a listed mode's share of the heat is that of all its equivalent wavevectors together. The modes nearest Γ also stand for the longer waves that the mesh misses, so their shares, and those of the lowest frequencies, depend on the mesh.", "Tunnelling between branches is in the conductivity, and is left out of the shares of the heat and of the medians.", "The grains' walls are taken to scatter every phonon. The values by axis within one grain have the bulk crystal's tunnelling.", "The heat capacity and the diffusivity too are the vibrations' alone.", "The supercells' electrons are smeared by 0.2 eV, which weakens any anomaly that comes from the Fermi surface.", "Wavevectors q are in the reciprocal axes of the conventional cell.", "The remaining notes are on the crystal's structure and ground state.", "A real form can lie above another if it is made at high pressure or temperature. DFT can also misrank two forms, as r²SCAN puts rutile above anatase, and hcp Co above bcc."], "caution": "Some of these results are doubtful; see the notes after them.", "structure": {"cell": {"a": 5.65, "c": 5.197}, "sites": [["Zr", "6g", 0.3399, 0, 0], ["O", "2c", "1/3", "2/3", 0.25]], "relaxed_in": "r²SCAN", "starting_structure": "a calculated one from the Materials Project"}, "values": {"conductivity_W_per_m_K": 11, "conductivity_by_axis_W_per_m_K": {"a": 9.6, "b": 9.6, "c": 15}, "isotopically_pure_conductivity_W_per_m_K": 13, "conductivity_in_100_nm_grains_W_per_m_K": 7.7, "conductivity_by_axis_within_one_100_nm_grain_W_per_m_K": {"a": 6.5, "b": 6.5, "c": 10}, "frequency_below_which_heat_is_carried_in_100_nm_grains_cm-1": {"50%": 102, "90%": 165}, "percent_of_heat_by_the_lowest_three_branches_in_100_nm_grains": 61, "lattice_thermal_diffusivity_mm2_per_s": 5.6, "isochoric_heat_capacity_MJ_per_m3_K": 2.06, "heat_carriers": {"median_free_path_nm": 34, "median_speed_km_per_s": 2.5, "median_lifetime_ps": 15, "percent_of_heat_capacity_that_carries_half_the_heat": 3.7}, "frequency_below_which_heat_is_carried_cm-1": {"50%": 88, "90%": 152}, "percent_of_heat_by_frequency_cm-1": {"0 to 40": 14, "40 to 60": 14, "60 to 80": 16, "80 to 100": 14, "100 to 120": 15, "120 to 140": 12, "140 to 160": 7, "160 to 180": 4, "over 180": 4}, "percent_of_heat_by_branch": {"1": 21, "2": 23, "3": 25, "4": 7, "5": 7, "6": 4, "7 to 24": 14}, "modes_that_carry_the_most_heat": [{"branch": 3, "at": "q = (1/11, 0, 1/11)", "equivalent_wavevectors": 12, "frequency_cm-1": 49, "speed_km_per_s": 5.5, "lifetime_ps": 39, "percent_of_heat": 4.2}, {"branch": 3, "at": "q = (1/11, 0, 0)", "equivalent_wavevectors": 6, "frequency_cm-1": 35, "speed_km_per_s": 5.4, "lifetime_ps": 42, "percent_of_heat": 2.5}, {"branch": 3, "at": "q = (0, 0, 1/11)", "equivalent_wavevectors": 2, "frequency_cm-1": 34, "speed_km_per_s": 5.9, "lifetime_ps": 69, "percent_of_heat": 1.7}, {"branch": 2, "at": "q = (1/11, 0, 1/11)", "equivalent_wavevectors": 12, "frequency_cm-1": 27, "speed_km_per_s": 3.2, "lifetime_ps": 46, "percent_of_heat": 1.7}, {"branch": 3, "at": "q = (1/11, 0, 2/11)", "equivalent_wavevectors": 12, "frequency_cm-1": 76, "speed_km_per_s": 5.4, "lifetime_ps": 20, "percent_of_heat": 1.6}, {"branch": 3, "at": "q = (1/11, 1/11, 1/11)", "equivalent_wavevectors": 12, "frequency_cm-1": 68, "speed_km_per_s": 5.1, "lifetime_ps": 21, "percent_of_heat": 1.5}, {"branch": 2, "at": "q = (1/11, 0, 0)", "equivalent_wavevectors": 6, "frequency_cm-1": 21, "speed_km_per_s": 3.4, "lifetime_ps": 61, "percent_of_heat": 1.4}, {"branch": 1, "at": "q = (1/11, 0, 1/11)", "equivalent_wavevectors": 12, "frequency_cm-1": 26, "speed_km_per_s": 3.0, "lifetime_ps": 39, "percent_of_heat": 1.3}], "heat_capacity_weighted_anharmonic_linewidth_percent_of_frequency": 0.52, "cubic_forces_at_classical_thermal_displacements_percent_of_harmonic": 14, "four_phonon_percent_of_heat_carrying_phonons_scattering": 3, "tunnelling_percent_of_conductivity": 1}, "ground_state": {"method": "r²SCAN", "program": "dft", "energy_above_hull_meV_per_atom": 7, "magnetic_order": "none"}, "notes_on_the_results": {"notes": ["Its phonons live so long that scattering by electrons, which is left out, may well dominate. So the conductivity may be several times too high, and fall too fast with temperature.", "The conductivity would be 4% higher without four-phonon scattering, and 1% lower in the relaxation-time approximation.", "Our own correction for the longest sound waves, which phono3py's mesh samples poorly, gives 7% of the conductivity.", "By the fitted force constants, the lowest optical mode at Γ is 105 cm⁻¹, with 100% of its kinetic energy on Zr; and the lowest mode of the waves that double the cell, at A, is 85 cm⁻¹, moving the atoms mostly perpendicular to c, with 98% of its kinetic energy on Zr.", "A separate calculation of its harmonic spectrum, by frozen waves, found no imaginary mode at its own wavevectors.", "The remaining notes are on the crystal's structure and ground state.", "The crystal lies 7 meV per atom above another structure of this formula, a measured one (COD 1535864) in space group R-3c."]}, "run_times": {"this_property": ["Drawing of randomly displaced supercells: 1 s on 4 vCPUs (AMD EPYC).", "r²SCAN single point, 112 runs: from 13 s (24 atoms, 45 k-points) to 50 s (40 atoms, 72 k-points) on 16 vCPUs (AMD EPYC), summing to 40 min.", "phono3py and FourPhonon, phonon Boltzmann transport with three-phonon scattering and randomly sampled four-phonon processes, after a fit of force constants to given forces (8 atoms, 1,331 three-phonon q-points): 2.2 min on 16 vCPUs (AMD EPYC).", "Together these used 11 vCPU-hours."]}}